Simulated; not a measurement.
{"formula": "BaCuV2O7", "space_group": "Pnma", "property": "surface energy and band edges", "of": {"face": "(0 0 1)", "termination": "2 O, with O at 0.14 Å, Cu (out of BaCuVO) at 0.39 Å, V (out of VO) at 0.60 Å, 2 O at 1.76 Å, O (out of VO) at 2.23 Å, BaVO (out of BaCuVO) at 2.40 Å and 2 O at 3.74 Å beneath it as cut"}, "method": {"name": "r²SCAN on a slab", "program": "dft"}, "notes": ["The cut isn't flat, but goes round some atoms.", "The cut breaks 9.7 Ba–O (2.82 to 3.05 Å) and 9.7 Cu–O (1.96 Å) bonds per nm², for the two new faces together.", "The slab is bare and stoichiometric. A learned potential (PET-OMat) chose its cut and starting positions, from which r²SCAN relaxed it, with its middle held.", "The remaining notes are on the crystal's structure and ground state.", "r²SCAN can choose the wrong magnetic order, or give one to a crystal that really has none."], "caution": "The crystal's structure or ground state is in some doubt; see the notes after the results.", "values": {"surface_energy_J_per_m2": null, "ionisation_energy_eV": null, "electron_affinity_eV": null}, "structure": {"cell": {"a": 15.068, "b": 5.494, "c": 7.483}, "sites": [["Ba", "4c", 0.2009, 0.25, 0.1171], ["Cu", "4c", 0.1328, 0.25, 0.6143], ["V", "4c", 0.3941, 0.25, 0.8568], ["V", "4c", 0.4097, 0.25, 0.3862], ["O", "4c", 0.0174, 0.25, 0.1396], ["O", "4c", 0.374, 0.25, 0.6185], ["O", "4c", 0.4965, 0.25, 0.9192], ["O", "8d", 0.142, 0.4995, 0.7976], ["O", "8d", 0.1622, 0.4996, 0.4372]], "relaxed_in": "r²SCAN", "starting_structure": "a measured one from the Crystallography Open Database", "slab": {"atoms": 88, "thickness_A": 15.0, "surface_cell": {"a": 5.49, "b": 15.07, "gamma": 90.0}}}, "ground_state": {"method": "r²SCAN", "program": "dft", "energy_above_hull_meV_per_atom": 0, "magnetic_order": "ferromagnetic", "kind_of_order_is_decided_in_this_method": false}, "notes_on_the_results": {"notes": ["The slab, or the cell that it's set against, may not have kept the crystal's state of spins and orbitals, since the slab has under a quarter of that cell's gap. More than 3.5 Å below the face, neighbouring atoms move 1.2 Å against each other as the slab relaxes, so it may no longer be a piece of this crystal. So its figures are unreliable, and none is given as a value.", "The remaining notes are on the crystal's structure and ground state.", "The magnetic order is undecided, since the lowest states are too close to rank with confidence.", "Without a U, the gap in r²SCAN of a compound with moments on an open d shell can be several times too narrow."], "on_the_method": {"known_error": "None applies, since it gives no value."}}, "run_times": {"this_property": ["The learned potential PET-OMat, first guess at the structure, which DFT may not use (44 atoms): 15 s on 4 vCPUs (AMD EPYC).", "The learned potential PET-OMat, screening and relaxations of candidate slabs, 4 runs: from 5.9 min (at most 96 atoms, 1 face) to 40 min (at most 200 atoms, 10 faces) on 16 vCPUs (AMD EPYC), summing to 60 min.", "r²SCAN relaxation in a fixed cell, 7 runs (spin-polarised, cell with vacuum): from 27 s (44 atoms, 9 k-points, 5 steps) to 5.8 min (132 atoms, 10 k-points, 7 steps) on 16 vCPUs (AMD EPYC), summing to 14 min.", "r²SCAN single point, 13 runs (spin-polarised): from 17 s (44 atoms, 6 k-points, cell with vacuum) to 8.2 min (132 atoms, 12 k-points, cell with vacuum) on 16 vCPUs, summing to 20 min.", "r²SCAN single point with band energies, 4 runs (spin-polarised): from 16 s (44 atoms, 18 k-points, bands at 1 k-point) to 7.2 min (132 atoms, 12 k-points, bands at 18 k-points, cell with vacuum) on 16 vCPUs (AMD EPYC), summing to 14 min.", "HSE06 single point with band energies (44 atoms, 18 k-points, bands at 3 k-points, spin-polarised): 1.9 min on 32 vCPUs (AMD EPYC).", "HSE06 single point, 3 runs (spin-polarised, cell with vacuum): from 2.5 min (44 atoms, 6 k-points) to 7.2 min (88 atoms, 3 k-points) on 16 vCPUs (AMD EPYC), summing to 12 min.", "Together these used 33 vCPU-hours.", "These runs were for 4 cuts of its faces together."]}}